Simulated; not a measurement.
{"formula": "Ba6SnNb4O18", "space_group": "R-3m", "property": "relaxed structure and formation energy", "method": {"name": "r²SCAN", "program": "dft", "known_error": "On oxides and halides in our tests, it missed measured formation enthalpies by 0.07 eV per atom and volumes by 1% on average. Its competing phases and elements may have used any of our builds. Put on one zero, their energies agreed within 0.13 meV per atom in nine of ten, but about one magnetic run in fifty ended in another state."}, "notes": ["A learned potential took the relaxation's first steps, and DFT finished it. No distortion of lower symmetry was looked for, except any that an order of spins or orbitals brings, so the crystal may be unstable against one.", "The values with spin–orbit coupling rest on a further run, with no atom moved. All the others leave it out.", "The hull is built from a list of measured and predicted phases of these elements, in the same method. Most of those were relaxed by a learned potential and then loosely by DFT, which in a few left the potential's cell as it was.", "In our tests the cohesive energies of 22 transition metals missed by 0.4 eV per atom on average, and a compound carries its elements' errors in proportion.", "A label such as Ba1 counts that element's sites, in the structure's order.", "Our list of phases has no other structure of this formula, so none was compared.", "In a wide-gap oxide of Ti, V, Nb, Ta, Mo or W, the gap in r²SCAN is typically 0 to 15% below the measured edge of absorption, by our tests."], "structure": {"cell": {"a": 5.816, "c": 42.607}, "sites": [["Ba", "6c", 0, 0, 0.086], ["Ba", "6c", 0, 0, 0.1864], ["Ba", "6c", 0, 0, 0.3614], ["Sn", "3a", 0, 0, 0], ["Nb", "6c", 0, 0, 0.2762], ["Nb", "6c", 0, 0, 0.4492], ["O", "18h", 0.1635, 0.8365, 0.6944], ["O", "18h", 0.1636, 0.8364, 0.2521], ["O", "18h", 0.1634, 0.8366, 0.5313]], "relaxed_in": "r²SCAN", "before_relaxation": {"source": "a calculated one from the Materials Cloud three-dimensional crystals database, as copied in the data set Massive Atomic Diversity", "space_group": "R-3m", "cell": {"a": 5.785, "c": 42.334}, "sites": [["Ba", "6c", 0, 0, 0.0864], ["Ba", "6c", 0, 0, 0.1864], ["Ba", "6c", 0, 0, 0.3616], ["Sn", "3a", 0, 0, 0], ["Nb", "6c", 0, 0, 0.276], ["Nb", "6c", 0, 0, 0.4494], ["O", "18h", 0.1629, 0.8371, 0.6945], ["O", "18h", 0.1646, 0.8354, 0.2518], ["O", "18h", 0.1646, 0.8354, 0.5309]]}}, "values": {"formation_energy_eV_per_atom": -3.086, "energy_above_hull_meV_per_atom": 0, "cohesive_energy_eV_per_atom": 6.27, "band_gap_eV": 3.77, "gap_is_direct": true, "least_direct_gap_eV": 3.77, "density_g_per_cm3": 6.39, "volume_Å3_per_atom": 14.35, "magnetic_order": "none", "formation_energy_with_spin_orbit_eV_per_atom": -3.085, "band_gap_with_spin_orbit_eV": 3.75, "least_direct_gap_with_spin_orbit_eV": 3.75, "dimensions_of_bonding": 3, "is_polar": false, "nearest_neighbours_Å": {"Nb–O": 1.84, "Sn–O": 2.08, "Ba–O": 2.71}, "neighbours": {"Ba1 and Ba3": "12 O at 2.71 to 3.02 Å [BaO₁₂ cuboctahedron]", "Ba2": "12 O (3 at 2.77, 6 at 2.95 and 3 at 3.25 Å) [BaO₁₂ anticuboctahedron]", "Sn": "6 O at 2.08 Å [SnO₆ octahedron]", "Nb1": "6 O (3 at 1.94 and 3 at 2.07 Å) [NbO₆ octahedron, angles 87 to 95°]", "Nb2": "6 O (3 at 1.84 and 3 at 2.26 Å) [NbO₆ octahedron, uneven bonds, angles 82 to 101°]", "O1": "1 Nb at 2.07 Å, 1 Sn at 2.08 Å (Nb–O–Sn 177°) and 4 Ba (1 at 2.89, 2 at 2.91 and 1 at 3.02 Å)", "O2": "2 Nb at 1.94 and 2.26 Å (171° apart) and 4 Ba (1 at 2.84, 2 at 2.92 and 1 at 3.25 Å)", "O3": "1 Nb at 1.84 Å and 4 Ba (1 at 2.71, 1 at 2.77 and 2 at 2.95 Å)"}, "shortest_distances_of_other_pairs_Å": {"Ba–Sn": 3.56, "Ba–Nb": 3.58, "Ba–Ba": 3.76}, "lowest_mixture_of_other_formulas": [{"formula": "Ba5Nb4O15", "space_group": "P-3m1", "share_of_atoms": 0.828, "formation_energy_eV_per_atom": -3.21, "structure_is_from": "the Materials Project"}, {"formula": "BaSnO3", "space_group": "Pm-3m", "share_of_atoms": 0.172, "formation_energy_eV_per_atom": -2.463, "structure_is_from": "the Materials Project"}], "energy_above_that_mixture_meV_per_atom": -5}, "notes_on_the_results": {"notes": ["Through its 12 O, Ba1 shares faces with 7 Ba, 1 Sn and 6 Nb, and corners with 9 Ba. Through its 12 O, Ba2 shares faces with 7 Ba and 4 Nb, and corners with 9 Ba and 3 Nb. Through its 12 O, Ba3 shares faces with 6 Ba, 3 Sn and 5 Nb, and corners with 12 Ba. Through its 6 O, Sn shares faces with 8 Ba, and corners with 6 Nb. Through its 6 O, Nb1 shares faces with 8 Ba, and corners with 3 Sn and 3 Nb (Nb–O–Nb 171°). Through its 6 O, Nb2 shares faces with 7 Ba, and corners with 3 Ba and 3 Nb (Nb–O–Nb 171°).", "The formation energy is relative to bcc Ba, grey Sn, bcc Nb and O₂ molecules.", "No moments survive from a start with parallel spins.", "The band gap is direct, at Γ."]}, "run_times": {"relaxation_and_ground_state": ["The learned potential PET-MAD, first guess at the structure, which DFT may not use (29 atoms): 12 s on 4 vCPUs (AMD EPYC).", "r²SCAN single point, 2 runs (29 atoms): 8 s (16 k-points) and 22 s (32 k-points, spin-polarised) on 4 vCPUs (AMD EPYC).", "r²SCAN single point (29 atoms, 100 k-points): 11 s on 16 vCPUs (Intel Xeon).", "r²SCAN relaxation (29 atoms, 32 k-points, 6 steps): 12 s on 16 vCPUs (AMD EPYC).", "r²SCAN single point with band energies, 2 runs (29 atoms, 32 k-points): 7 s (bands at 16 k-points) and 11 s (bands at 30 k-points) on 16 vCPUs (AMD EPYC).", "r²SCAN+SOC single point with band energies (29 atoms, 16 k-points, bands at 7 k-points): 14 s on 16 vCPUs (AMD EPYC).", "Together these used 17 vCPU-minutes."]}}